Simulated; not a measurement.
{"material": "amorphous Hf₀.₇Sr₀.₃O₁.₇ on SiGe", "family": "amorphous insulators on silicon, germanium and other cubic channels", "design": {"channel": "SiGe", "host": "Hf", "guest": "Sr", "share": 0.3, "nitrogen": 0}, "what": "band alignment of amorphous Hf₀.₇Sr₀.₃O₁.₇ and SiGe(001), as the mean of 10 stacks", "method": "A stack is periodic, with two abrupt interfaces on SiGe(001), and has no native oxide, interlayer, hydrogen or fixed charge. The insulator has just enough extra anions to take the electrons of the faces' cut bonds. The channel is an unstrained, ordered cell of eight atoms, and not a random alloy. The insulator was melted and quenched between the faces by the learned potential PET-MAD, with every mass set to 25 u, under restraints that keep the channel whole, its back bonds free of anions, the anions apart and the film unpolarised. Then r²SCAN relaxed it for up to about eight steps at one k-point, with the channel's inner planes held, and lined up the two sides by the potentials at their atoms. The insulator's edges are medians over 6 cells of the glass alone, which PET-MAD quenched and r²SCAN relaxed. They are from PBE0 with 1/ε∞ of exact exchange, in one snapshot of PET-MAD's zero-point and 300 K vibrations. The channel's edges are HSE06's at r²SCAN's lattice, with the valence edge raised as spin–orbit coupling raises r²SCAN's. The code is our DFT code, but for the channel's lattice and spin–orbit shift and the glass's ε∞, which are VASP's. The optical permittivity is from r²SCAN in VASP.", "check_against_measurements": {"summary": "This method failed its check, against internal photoemission from one group on 12 channels and photoemission from seven groups on silicon. Between channels, a change in the insulator's conduction edge over the channel's valence edge was 0.68 eV off (root mean square), where 0.5 was allowed and predicting no change gives 0.70. A change of insulator was 0.69 eV off for electrons, against 0.64, and 0.87 for holes, against 0.92. Without silica, both were about twice as far off as predicting no change. Against internal photoemission, the conduction edges of insulators other than silica lay 0.5 eV too low on silicon, on average, and 0.5 eV too high on germanium. Barriers for holes were 0.7 eV too high on average, and Al₂O₃'s and HfO₂'s on silicon 0.9 to 2.3 eV too high. Nine of the alloy channels weren't compared, SiGe among them. The channel's gap, which the barrier for electrons subtracts, is unchecked, as are the density, the permittivity and the bonds.", "properties": {}}, "caveats": ["The potential feels no long-range field, and it sets where the ions near the interface end up, and so the interface's dipole. Melting eight pairs again in r²SCAN moved their mean barriers by up to 0.7 eV, and the standard errors leave that out.", "A stack has a gap if r²SCAN gives it over 0.3 eV at its one k-point. The others are averaged in, and the mean is unsound if they are the majority.", "By our own rule, a cell is partly crystallised if its cations' strongest Bragg peak is over half a perfect crystal's. Glassy ones have 0.15 to 0.4 of it, and some lie between.", "The hybrid's gaps of these glasses can miss those of real films by about 2 eV either way. Silica's is 9.9 eV against a measured 8.9 (Afanas'ev and Stesmans, 2000)."], "percent_of_stacks_with_a_gap": 90.0, "channel_gap_ev": 0.881, "values": {"electron_barrier_ev": 2.19, "hole_barrier_ev": 2.999, "insulator_gap_ev": 6.07, "density_g_cm3": 7.397, "optical_permittivity": 3.642}, "standard_errors_of_sampling": {"electron_barrier_ev": 0.136, "hole_barrier_ev": 0.14, "insulator_gap_ev": 0.093, "density_g_cm3": 0.06, "optical_permittivity": 0.037}, "standard_deviation_between_stacks_ev": 0.38, "with_the_glass_edges_from": {"r2scan": {"electron_barrier_ev": 1.552, "hole_barrier_ev": 1.875}, "hse06": {"electron_barrier_ev": 1.859, "hole_barrier_ev": 2.583}, "dielectric_dependent_pbe0_at_rest": {"electron_barrier_ev": 2.284, "hole_barrier_ev": 3.129}}, "partly_crystallised_but_counted_with_the_rest": {"stacks": "0 of 10", "cells_of_the_glass": "0 of 6"}, "definitions": "The barrier for holes is the channel's valence edge less the insulator's, and that for electrons is the insulator's conduction edge less the channel's. By our own rule, the glass's valence edge passes over one filled level for every 20 anions, which in oxides usually puts it 0.2 to 0.7 eV under the highest, and with nitrogen can put it further. Its conduction edge passes over up to as many empty levels that are spread over fewer than ten atoms.", "run_times": ["r²SCAN and HSE06 on the channel's crystal in our DFT code (8 atoms): 40 s on 16 vCPUs (AMD EPYC).", "melt, quench and vibrations of the glass with PET-MAD, 6 runs (100 atoms): 2,120 to 2,501 s each on 4 vCPUs (AMD EPYC).", "r²SCAN relaxation of the glass in our DFT code, 6 runs (100 atoms): 233 to 700 s each on 16 vCPUs (AMD EPYC, Intel Xeon).", "levels of the glass in our DFT code, once with HSE06 and twice with dielectric-dependent PBE0, 6 runs (100 atoms): 541 to 2,048 s each on 16 vCPUs (AMD EPYC, Intel Xeon).", "melt and quench of the insulator on the channel with PET-MAD, 10 runs (220 atoms): 508 to 1,295 s each on 16 vCPUs (AMD EPYC, Intel Xeon).", "r²SCAN relaxation of the stack in our DFT code, 10 runs (220 atoms): 274 to 540 s each on 16 vCPUs (AMD EPYC, Intel Xeon)."]}